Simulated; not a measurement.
{"step": "Rh(CH2CHCH2)(CO)2* + O* → Rh(CH2CHCH)(CO)2* + OH*", "face": "Rh(111)", "about": "Part of a network of reactions for the thermal atomic layer deposition of Rh on itself. The slab was cut from the crystal at rev-vdW-DF2's lattice (a = 3.811 Å), and is 6.6 Å thick, with its lowest 50% of atoms held. In rev-vdW-DF2's tests of this slab with Cl, CO and an adatom, a finer k-mesh than the energies' moved an energy of adsorption by up to 0.01 eV (0.6%), a wider cell (where the site was the same) by 0.04 eV (2.1%), and more held layers by 0.06 eV (3.0%), where the percentages are of those energies' mean size. The clean slab has no moment in rev-vdW-DF2, but r²SCAN+rVV10 has a magnetic state that is 3 meV an atom lower, which isn't used.", "method": "Plane-wave PAW DFT in our DFT code. rev-vdW-DF2 made the structures and vibrations, from starts that learned potentials proposed, and r²SCAN+rVV10, optB88-vdW and RPBE are single points on those structures. optB88-vdW is close kin to rev-vdW-DF2, so their agreement shows little, and RPBE has no dispersion, so it binds large fragments too weakly. A star marks what is adsorbed. Each fragment is alone in its cell on a clean face, where a film that grows is crowded and rough. Energies are electronic, with no zero-point energy unless they say so. The slab is Rh64, with its lowest 32 atoms held, in a cell of 1.01 nm² by 25 Å, with a dipole correction. Its k-mesh is 2×2 shifted for structures and 3×3 shifted for energies, which are extrapolated from a Gaussian smearing of 0.2 eV. Each energy had a search for lower electronic states. rev-vdW-DF2's also tested for a magnet, and the other methods have spin only where it found one. Wavenumbers are with the slab held still, so by the reduced mass the stretch of a bond to one of its atoms is too low, by up to about half where that atom is much the lighter. Reactants and products are each at their lowest found, and apart, from runs that aren't among those timed here. For a metal complex that any cycle doses, a whole silane, H2, O2, O3 and N2O, that is only among the forms in which it lands from the gas. Atoms count as bonded within 1.22 times the sum of their covalent radii plus 0.1 Å, and hollows of different stacking aren't told apart.", "search": "The learned potential PET-MAD began 18 scans and 40 guesses with the bonds half made, and refined the lowest, which it also tried at 24 other places. Another learned potential climbed from 32 copies of the lowest tops. DFT tried 4 of the lowest paths, and a lower one may exist. Moves between sites and conformers are taken to be faster than the step. One calculator jumped between all these structures, which is the likely cause of any warning on its trajectory's energy.", "known_errors": ["Against 15 barriers of small molecules on Ru, Rh, Ir and NiAl, derived from measurements (three are those of functionals that match molecular beams, one of them RPBE), the mean absolute error was 0.41 eV (46% of the mean size) in rev-vdW-DF2, 0.50 (55%) in r²SCAN+rVV10, 0.35 (39%) in optB88-vdW and 0.16 (18%) in RPBE. On average rev-vdW-DF2 put the 7 from the gas 0.56 eV (77%) too low, the 5 splittings on the surface 0.29 eV (31%) too low and the 3 recombinations 0.28 eV (22%) too high. In rev-vdW-DF2, 29 differences between them of over 0.2 eV (0.87 on average) were 58% off, and 86% had the right sign. So rev-vdW-DF2 missed our pass mark (0.2 eV and 25%, with differences under 50% off and 85% right in sign). RPBE met it. Trends between faces are barely tested. No measured case had a halogen, a precursor or a large ligand, or was on Mo or a silicide.", "In all 26 whole reactions that were checked against tabulated enthalpies (of metal halides, carbonyls and RuO₄), all four methods put the way from the gaseous precursor to the film too far uphill, by a mean 1.6 to 1.9 eV a molecule (47% to 57% of the mean size). Their spread doesn't show this error, and how it's shared among the steps is unknown.", "A random 162 steps were searched again on PET-MAD alone, about three times as hard and from another seed. In rev-vdW-DF2 its top was over 0.1 eV lower (about 14% of a typical barrier) in 24, and that much higher in 11. Only 10 of the lower ones were converged saddles that lead to the products, and those were at most 0.5 eV lower.", "As a test of the program alone, VASP made r²SCAN+rVV10 single points on the same structures for 1099 steps of smaller fragments without spin. Its barriers differed from our DFT code's by a mean 0.004 eV (0.6% of their mean size), and by at most 0.03."], "outcome": "The top is a saddle that was converged on DFT's forces, with a negative curvature along its mode. DFT relaxations from its two sides gave the structures before and after it. Those could stop at 0.05 eV/Å, so either may be a shelf and no true minimum.", "top_above_the_reactants_eV": {"rev-vdW-DF2": 1.43, "r²SCAN+rVV10": 1.43, "optB88-vdW": 1.57, "RPBE": 1.77, "range": "0.34 eV, 22% of their mean size (0.14 eV without RPBE)"}, "reaction_energy_eV": {"rev-vdW-DF2": 0.11, "r²SCAN+rVV10": -0.03, "optB88-vdW": 0.23, "RPBE": 0.56, "range": "0.59 eV, 254% of their mean size (0.26 eV without RPBE)", "signs": "too near zero to tell"}, "rates": {"about": "By transition-state theory, at kT/h over the highest in free energy of the top and the two sides, with no tunnelling, diffusion or count of equivalent paths. Where two fragments meet, a constant is per site, and is to be multiplied by both coverages. The adsorbate's atoms vibrate harmonically on a rigid slab, with imaginary modes and those under 50 cm⁻¹ raised to that, which understates the entropy of what is loosely bound.", "°C": [200, 300, 400], "forward": {"rev-vdW-DF2_zero_point_change_to_the_top_eV": -0.21, "rev-vdW-DF2_prefactor_over_the_top_at_300_°C_per_s": "1.9e+12", "log10_rate_constant_per_s": {"rev-vdW-DF2": [-0.8, 1.5, 3.2], "r²SCAN+rVV10": [-0.8, 1.5, 3.2], "optB88-vdW": [-2.3, 0.3, 2.1], "RPBE": [-4.4, -1.5, 0.6], "range": [3.6, 3.0, 2.6], "range_without_RPBE": [1.5, 1.2, 1.1]}}, "backward": {"rev-vdW-DF2_zero_point_change_to_the_top_eV": -0.14, "rev-vdW-DF2_prefactor_over_the_top_at_300_°C_per_s": "4.5e+12", "log10_rate_constant_per_s": {"rev-vdW-DF2": [0.0, 2.2, 3.8], "r²SCAN+rVV10": [-1.4, 1.1, 2.8], "optB88-vdW": [-0.2, 2.1, 3.7], "RPBE": [1.2, 3.2, 4.7], "range": [2.6, 2.1, 1.9], "range_without_RPBE": [1.4, 1.1, 1.0]}}}, "in_rev-vdW-DF2": {"apart": {"Rh(CH2CHCH2)(CO)2*": "Rh to 3 Rh; C to 1 Rh (×2)", "O*": "O to 3 Rh", "Rh(CH2CHCH)(CO)2*": "Rh to 3 Rh; C to 1 Rh (×3); C to 3 Rh", "OH*": "O to 3 Rh"}, "along_the_path": {"before": {"eV_against_the_top_on_the_structures_mesh": -1.28, "parting_C7–H9_Å": 1.09, "forming_H9–O14_Å": 2.31, "bonded": "Rh to 3 Rh; C to 1 Rh; C to 3 Rh; O to 3 Rh"}, "top": {"eV_against_the_top_on_the_structures_mesh": 0.0, "parting_C7–H9_Å": 1.39, "forming_H9–O14_Å": 1.24, "bonded": "Rh to 3 Rh; C to 1 Rh (×2); C to 3 Rh; O to 3 Rh"}, "after": {"eV_against_the_top_on_the_structures_mesh": -0.71, "parting_C7–H9_Å": 3.13, "forming_H9–O14_Å": 0.97, "bonded": "Rh to 3 Rh; C to 1 Rh (×2); C to 3 Rh; O to 3 Rh"}}, "at_the_top": {"bonds_to_the_slab_Å": {"Rh1–Rh(s)": [2.58, 2.7, 2.76], "C7–Rh(s)": [2.22], "C10–Rh(s)": [1.95], "C12–Rh(s)": [2.02, 2.04, 2.11], "O14–Rh(s)": [2.06, 2.07, 2.32]}, "own_bonds_Å": {"Rh1–C2": 2.26, "Rh1–C5": 2.11, "C2–C5": 1.4, "Rh1–C7": 2.13, "C5–C7": 1.46, "C7–H9": 1.39, "Rh1–C10": 2.04, "C10–O11": 1.18, "Rh1–O13": 2.25, "C12–O13": 1.23, "H9–O14": 1.24}, "bader_charge_e": -0.97, "bader_charges_e": {"Rh1": 0.47, "C2": -0.1, "C5": -0.06, "C7": -0.34, "C10": 0.86, "O11": -1.09, "C12": 0.59, "O13": -1.07, "O14": -0.86}, "work_function_eV": {"clean": 5.43, "with_it": 5.06}, "d_band_centre_of_the_bonded_atoms_when_clean_eV": -1.77, "largest_move_of_a_slab_atom_Å": 0.21, "wavenumbers_cm-1": "1439i 51 61 77 106 141 178 180 198 215 249 264 288 328 335 371 377 389 392 428 454 461 493 559 703 811 876 918 938 1045 1098 1150 1195 1206 1372 1465 1492 1807 2973 3021 3045 3138", "structure_Å": "Rh1 0.00 0.00 2.25; C2 -0.83 0.23 4.34; H3 -0.20 1.03 4.74; H4 -0.90 -0.68 4.94; C5 -1.76 0.46 3.32; H6 -2.56 -0.26 3.12; C7 -1.49 1.51 2.35; H8 -0.99 2.42 2.72; H9 -2.72 1.99 1.91; C10 1.50 1.39 2.13; O11 1.98 1.98 3.03; C12 1.46 -2.02 1.40; O13 1.31 -1.79 2.60; O14 -3.74 2.52 1.46; Rh(s) 1.46 1.13 0.20; Rh(s) 0.08 -1.27 0.00; Rh(s) -1.31 1.12 0.17; Rh(s) 2.83 -1.25 0.08; Rh(s) 1.43 -3.56 0.11; Rh(s) -5.32 3.45 0.04; Rh(s) -3.98 1.08 0.02; Rh(s) -2.62 3.47 0.01"}}, "doubts": ["Some of these results are doubtful; see the notes after them."], "notes_on_the_results": {"doubts": ["Rh(CH2CHCH)(CO)2* has a ligand that touches its Rh only by another atom than the usual C, which is 2.67 Å away."]}, "run_times": ["a search for a fragment's poses with the learned potential PET-MAD (77 atoms): 1,433 s on 16 vCPUs (AMD EPYC).", "a search for a step's saddles with the learned potential PET-MAD (78 atoms): 1,288 s on 16 vCPUs (AMD EPYC).", "rev-vdW-DF2 search for a saddle and its ends in our DFT code, with the learned potential PET-MAD choosing the steps, 2 runs (78 atoms): 682 to 989 s each on 16 vCPUs (AMD EPYC).", "rev-vdW-DF2 relaxation of a slab in our DFT code (64 atoms): 27 s on 16 vCPUs (AMD EPYC).", "rev-vdW-DF2 single point on a slab in our DFT code, with a search for lower electronic states, 3 runs (64 to 78 atoms): 18 to 443 s each on 16 vCPUs (AMD EPYC).", "r²SCAN+rVV10 single point on a slab in our DFT code, with a search for lower electronic states, 2 runs (64 to 78 atoms): 101 to 221 s each on 16 vCPUs (AMD EPYC).", "optB88-vdW single point on a slab in our DFT code, with a search for lower electronic states, 2 runs (64 to 78 atoms): 40 to 70 s each on 16 vCPUs (AMD EPYC).", "RPBE single point on a slab in our DFT code, with a search for lower electronic states, 2 runs (64 to 78 atoms): 29 to 75 s each on 16 vCPUs (AMD EPYC).", "searches for saddles and their ends with a learned potential, and not DFT (78 atoms): 11 s on one shared H100.", "rev-vdW-DF2 force constants of an adsorbate by finite differences in our DFT code, 3 runs (78 atoms): 502 to 705 s each on 16 vCPUs (AMD EPYC)."]}